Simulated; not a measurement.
{"formula": "CeB2O4Cl", "space_group": "P-1", "property": "band gap and magnetic moments under pressure", "method": {"name": "r²SCAN+U (U = 1 eV on Ce), from cells of slightly less and more volume with the shape and atoms relaxed, at 0 K", "program": "dft", "known_error": "In our tests of r²SCAN on nine mostly stiff crystals without moments, the gap's dE/d ln V was on average 1.0 eV from the measured one and its dE/dP 7 meV per GPa, though a soft crystal's error per GPa can be many times that, and those tests say nothing of a magnet's slopes."}, "notes": ["The remaining notes are on the crystal's structure and ground state.", "In our tests on UO₂, CeO₂ and CeF₃, the gap in r²SCAN+U was about 1 to 3 eV too narrow (against the measured gaps in Chen and Kaltsoyannis, J. Phys. Chem. C 126, 11426, 2022; Lukens et al., Chemical Science, 2023; and Itoh et al., Journal of Luminescence, 2009).", "r²SCAN+U can choose the wrong magnetic order, or give one to a crystal that really has none."], "caution": "Some of these results are doubtful; see the notes after them.", "structure": {"cell": {"a": 4.221, "b": 6.601, "c": 8.135, "alpha": 82.23, "beta": 89.12, "gamma": 72.21}, "sites": [["Ce", "2i", 0.2067, 0.0366, 0.2205], ["B", "2i", 0.1691, 0.348, 0.8529], ["B", "2i", 0.4336, 0.4396, 0.1932], ["O", "2i", 0.0956, 0.466, 0.1766], ["O", "2i", 0.1621, 0.1528, 0.9211], ["O", "2i", 0.3689, 0.7615, 0.792], ["O", "2i", 0.4815, 0.3722, 0.8185], ["Cl", "2i", 0.1471, 0.2013, 0.5436]], "relaxed_in": "r²SCAN+U (U = 1 eV on Ce)", "starting_structure": "a measured one from the Crystallography Open Database"}, "values": {"gap_slope_with_pressure_meV_per_GPa": -5.9, "gap_slope_with_log_volume_eV": 0.44, "least_direct_gap_slope_with_log_volume_eV": 0.48, "log_moment_slope_with_log_volume": 0.04, "hydrostatic_bulk_modulus_GPa": 73.8}, "ground_state": {"method": "r²SCAN+U", "program": "dft", "energy_above_hull_meV_per_atom": 0, "band_gap_eV": 1.96, "magnetic_order": "ferromagnetic", "kind_of_order_is_decided_in_this_method": false}, "notes_on_the_results": {"notes": ["With 2% less and more volume (steps of 0.02 in ln V), and the shape and atoms relaxed, in the same magnetic order, the pressure changes by +1.56 and −1.39 GPa, which is a bulk modulus of 73.8 GPa. Each 1% of volume changes a by 0.19%, b by 0.19% and c by 0.57%, and the angles too.", "The r²SCAN+U gap changes by −9 meV when squeezed and by +8 meV when stretched, so dE/d ln V is 0.44 eV and dE/dP is −5.9 meV per GPa.", "The least direct gap changes by −10 meV when squeezed and by +9 meV when stretched, so its dE/d ln V is 0.48 eV and its dE/dP is −6.4 meV per GPa.", "The integral of the spin density's size, which is 0.14 μB per atom, changes by −0.10% when squeezed and by +0.07% when stretched, so d ln m/d ln V is 0.04. The net moment doesn't change.", "A slope of under 1 eV in the volume is within the method's error, so even its sign is unsure.", "The remaining notes are on the crystal's structure and ground state.", "The magnetic order is undecided, since the lowest states are too close to rank with confidence.", "The gap depends on the order: in r²SCAN+U and on the same k-points, another state, with opposed spins and no net moment, has a gap that is 0.06 eV wider."]}, "run_times": {"this_property": ["r²SCAN+U relaxation in a fixed cell, 9 runs (16 atoms, 180 k-points, spin-polarised): from 3.1 min (5 steps) to 8.7 min (8 steps) on 16 vCPUs (AMD EPYC), summing to 58 min.", "r²SCAN+U single point with band energies, 3 runs (16 atoms, 180 k-points, bands at 56 k-points, spin-polarised): 70 to 86 s each on 16 vCPUs (AMD EPYC), summing to 4.0 min.", "Together these used 16 vCPU-hours."]}}